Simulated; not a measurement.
{"formula": "CdS", "space_group": "P6_3mc", "property": "spin–orbit splittings at the band edges", "method": {"name": "r²SCAN with spin–orbit coupling", "program": "dft", "known_error": "In our tests on 11 semiconductors with no atom heavier than tellurium, r²SCAN's split-off energies were typically 5% under the measured ones (in Carrier and Wei, arXiv:cond-mat/0403409), while its gaps are usually too narrow, and its spin splittings have had only one test against measurement (Sakano et al., arXiv:1205.3005)."}, "notes": ["The bands, and so the gap, were made self-consistent with spin–orbit coupling, with no atom moved.", "The remaining notes are on the crystal's structure and ground state.", "A crystal with this formula and space group has been made, but this one began from another, predicted structure, and needn't have the same arrangement of atoms.", "The gap in r²SCAN+rVV10 is typically 20 to 30% too narrow, by our tests."], "structure": {"cell": {"a": 4.139, "c": 20.245}, "sites": [["Cd", "2a", 0, 0, 0], ["Cd", "2b", "1/3", "2/3", 0.1665], ["Cd", "2b", "1/3", "2/3", 0.8332], ["S", "2a", 0, 0, 0.1252], ["S", "2b", "1/3", "2/3", 0.2917], ["S", "2b", "1/3", "2/3", 0.9584]], "relaxed_in": "r²SCAN+rVV10", "starting_structure": "a calculated one from the Alexandria database"}, "values": {"r²SCAN_gap_without_the_coupling_eV": 1.6, "r²SCAN_gap_with_the_coupling_eV": 1.59, "valence_top_at": "Γ", "conduction_bottom_at": "Γ", "valence_spin_splitting_meV": 0, "valence_spin_splitting_coefficient_α_eV_Å": "under 0.05", "conduction_spin_splitting_meV": 0, "conduction_spin_splitting_coefficient_α_eV_Å": "under 0.05"}, "measured": ["Measured on CdS (sphalerite, F-43m): band gap 2.42 eV (298 K).", "Measured on CdS (sphalerite, F-43m): band gap 2.4 eV.", "Measured on CdS (phase not stated): band gap 2.3 eV (Pt-loaded photocatalyst)."], "ground_state": {"method": "r²SCAN+rVV10", "program": "dft", "energy_above_hull_meV_per_atom": 0, "magnetic_order": "none"}, "notes_on_the_results": {"notes": ["Without the coupling, neither edge is a threefold level that lies clear of the other bands, so no split-off energy is given.", "Spins at the valence edge: the band's two branches lie within 1 meV of each other. Near Γ they have no splitting that is linear in k, or one with a coefficient under 0.05 eV Å.", "Spins at the conduction edge: the band's two branches lie within 1 meV of each other. Near Γ they have no splitting that is linear in k, or one with a coefficient under 0.05 eV Å."]}, "run_times": {"this_property": ["r²SCAN single point, 2 runs (12 atoms): 14 s (72 k-points) and 17 s (162 k-points) on 4 vCPUs (Intel Xeon).", "r²SCAN single point with band energies, 2 runs (12 atoms, 72 k-points): 14 s (bands at 3 k-points) and 25 s (bands at 32 k-points) on 4 vCPUs (Intel Xeon).", "r²SCAN+SOC single point with band energies (12 atoms, 72 k-points, with a search for the band edges over many further k-points): 39 s on 16 vCPUs (AMD EPYC).", "Together these used 15 vCPU-minutes."]}}